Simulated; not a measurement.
{"formula": "Sr2CdWO6", "space_group": "P2_1/c", "property": "band gap under pressure", "method": {"name": "r²SCAN, from cells of slightly less and more volume with the shape and atoms relaxed, at 0 K", "program": "dft", "known_error": "In our tests of r²SCAN on nine mostly stiff crystals without moments, the gap's dE/d ln V was on average 1.0 eV from the measured one and its dE/dP 7 meV per GPa, though a soft crystal's error per GPa can be many times that."}, "notes": ["The slopes leave out spin–orbit coupling, which can change them.", "The remaining notes are on the crystal's structure and ground state.", "In a wide-gap oxide of Ti, V, Nb, Ta, Mo or W, the gap in r²SCAN is typically 0 to 15% below the measured edge of absorption, by our tests.", "With spin–orbit coupling a gap in r²SCAN is usually too narrow, so it needn't be nearer the real one than the gap without."], "caution": "Some of these results are doubtful; see the notes after them.", "values": {"gap_slope_with_pressure_meV_per_GPa": null, "gap_slope_with_log_volume_eV": null, "least_direct_gap_slope_with_log_volume_eV": 1.0, "hydrostatic_bulk_modulus_GPa": 137}, "structure": {"cell": {"a": 5.734, "b": 5.853, "c": 9.958, "beta": 125.19}, "sites": [["Sr", "4e", 0.2394, 0.0436, 0.7486], ["Cd", "2a", 0, 0, 0], ["W", "2d", 0.5, 0, 0.5], ["O", "4e", 0.1907, 0.187, 0.4609], ["O", "4e", 0.2702, 0.7314, 0.4531], ["O", "4e", 0.3536, 0.0266, 0.2718]], "relaxed_in": "r²SCAN", "starting_structure": "a calculated one from the Materials Project"}, "ground_state": {"method": "r²SCAN", "program": "dft", "energy_above_hull_meV_per_atom": 0, "band_gap_eV": 3.66, "band_gap_with_spin_orbit_eV": 3.53, "magnetic_order": "none"}, "notes_on_the_results": {"notes": ["With 2% less and more volume (steps of 0.02 in ln V), and the shape and atoms relaxed, the pressure changes by +2.87 and −2.60 GPa, which is a bulk modulus of 137 GPa. Each 1% of volume changes a by 0.31%, b by 0.36% and c by 0.34%, and the angles too.", "The r²SCAN gap changes by +3 meV when squeezed and by −13 meV when stretched. Those make no single slope. The squeezed side alone gives a dE/d ln V of −0.15 eV and the stretched side −0.67, and neither counts as a result.", "The least direct gap changes by −21 meV when squeezed and by +19 meV when stretched, so its dE/d ln V is 1.00 eV and its dE/dP is −7.3 meV per GPa.", "A slope of under 1 eV in the volume is within the method's error, so even its sign is unsure."]}, "run_times": {"this_property": ["r²SCAN relaxation in a fixed cell, 7 runs (20 atoms, 150 k-points): from 13 s (1 step) to 30 s (4 steps) on 16 vCPUs (AMD EPYC), summing to 2.6 min.", "r²SCAN single point with band energies, 3 runs (20 atoms, 36 k-points, bands at 59 k-points): 11 to 12 s each on 16 vCPUs (AMD EPYC), summing to 34 s.", "Together these used 50 vCPU-minutes."]}}